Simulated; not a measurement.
{"formula": "Ti3Co2In", "space_group": "P4/mmm", "property": "magnetocrystalline anisotropy and orbital moments", "method": {"name": "r²SCAN with spin–orbit coupling, in the projected form, by second variation, summed by tetrahedra", "program": "dft", "known_error": "On 20 ferromagnetic metals in our tests, given their measured structures and orders, it had the measured easy direction for 16 and the anisotropy constant within a factor of two for 10, but another order can reverse its sign. r²SCAN has no unique form for spins that can tilt. On 60 random magnets with small cells, in the DFT code but with smearing, older PAW data and coarser k-meshes, the spin–orbit part in its multicollinear form, which we trust less, differed from the projected form's by a median of 21%, and had the other sign for 6. In the projected form, second variation came within 10% of self-consistent runs for 56 of the 58 of those that had both."}, "notes": ["The anisotropy is for 0 K, and includes the dipolar energy. We haven't tested the orbital moments against measurements.", "An element's sites are numbered as they come in the structure.", "The remaining notes are on the crystal's structure and ground state.", "r²SCAN puts the magnetic metals Cr, Fe and Co too low in energy beside many of their compounds, so one that has been made can seem unstable, most of all where that element is among its competing phases.", "r²SCAN can give a metal moments that are too large, or that the real one lacks, and can choose the wrong order."], "caution": "The crystal's structure or ground state is in some doubt; see the notes after the results.", "structure": {"cell": {"a": 2.941, "c": 10.574}, "sites": [["Ti", "1a", 0, 0, 0], ["Ti", "2g", 0, 0, 0.2884], ["Co", "2h", 0.5, 0.5, 0.1393], ["In", "1d", 0.5, 0.5, 0.5]], "relaxed_in": "r²SCAN", "starting_structure": "a guess, made by putting other elements into a known structure and scaling its cell"}, "values": {"anisotropy_constant_MJ_per_m3": -0.16, "anisotropy_energy_meV_per_magnetic_atom": -0.046, "easy_plane_at_right_angles_to": "c", "direction_is_clear_of_the_k_point_error": true, "orbital_moments_μB": {"spins along c": {"Ti1": -0.012, "Ti2": 0.004, "Co": 0.042}, "spins along a": {"Ti1": -0.011, "Ti2": 0.001, "Co": 0.041}}}, "ground_state": {"method": "r²SCAN", "program": "dft", "energy_above_hull_meV_per_atom": 42, "magnetic_order": "antiferromagnetic", "kind_of_order_is_decided_in_this_method": false}, "notes_on_the_results": {"notes": ["In the calculated order, spins are parallel out to 7.21 Å, and opposed in all of the Co–Co pairs at 7.63 Å and in all at 8.18 Å. The real crystal's pattern can be another.", "Spin–orbit coupling is added to the collinear state by second variation. In r²SCAN the spin moments within atomic spheres are Ti1 ±0.33, Ti2 ±0.09, Co ±1.33 μB. The magnetic atoms are taken to be those of Co.", "The spins lie in the plane at right angles to c. Along c they cost 0.046 meV per magnetic atom more, so K = −0.161 MJ/m³, to within about 0.006 from the k-points and how they are summed.", "In meV per magnetic atom, the energy along a less that along c is made of −0.0362 from spin–orbit coupling in second variation with smearing, +0.0036 from removing the smearing and −0.0133 from the dipolar fields between the atoms (without a sample's shape). Half the change in each element's spin–orbit energy is Ti −0.0163, Co +0.0035, In −0.0222. That splits what two elements cause together equally between them, and would add up to the first part if second order were exact.", "Orbital moments are means over a site's atoms, projected on orthogonalised (Löwdin) atomic orbitals, in second variation, and positive where parallel to the atom's spin.", "The dipolar part is summed over the spin density of the run without spin–orbit coupling. It leaves out each atom's field on itself, taking an atom to be all the points that lie nearest to it. With touching spheres as the atoms, it would be −0.0130 meV per magnetic atom, in place of −0.0133.", "In its projected form, r²SCAN sees the spin density only along the direction that is being tested, so a tilt of the spins away from that direction has no exchange field.", "The finest k-mesh has 1,936 points. The directions' energies are summed on it by tetrahedra, which have no smearing but converge more slowly with the k-mesh. The density, the spin and orbital moments and the elements' shares have a Gaussian smearing of 0.1 eV. The PAW data and the cutoff, of 561 eV, are the defaults of the DFT code.", "The remaining notes are on the crystal's structure and ground state.", "The magnetic order is undecided, since the lowest states are too close to rank with confidence."]}, "run_times": {"this_property": ["r²SCAN single point (12 atoms, 242 k-points, spin-polarised): 29 s on 4 vCPUs (Intel Xeon).", "NumPy and SciPy, dipolar sum over the spin density: 7 s on 4 vCPUs (Intel Xeon).", "r²SCAN single point with force-theorem magnetic anisotropy, continued from the converged state, 2 runs (12 atoms, 242 k-points, spin-polarised): 2.3 min and 7.7 min (1,936-point k-mesh for the non-self-consistent bands) on 4 vCPUs (Intel Xeon).", "Together these used 42 vCPU-minutes."]}}